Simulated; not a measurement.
{"formula": "ZrSiO4", "space_group": "I4_1/amd", "property": "vacancy", "of": {"defect": "Si vacancy", "charge": 0}, "method": {"name": "r²SCAN supercell, relaxed in a fixed cell", "program": "dft", "known_error": "In 25 pure metals the vacancy's energy was 0.3 eV from the measured one on average and up to 1.1 eV off, and five vacancies other than O's in compounds with a gap were 0.2 to 1.1 eV too low; no alloy or metallic compound was checked, and of magnetic compounds only two oxides, whose O vacancies were 0.3 and 0.9 eV too high."}, "notes": ["Those differ slightly, which adds to the error of any difference between the runs, and can by itself fail a check.", "It is in a supercell of 96 atoms that repeats every 11.1 Å.", "In the compound the chemical potential of Si is at most its element's, and wherever it is lower, the vacancy costs less by as much.", "Only the neutral defect was calculated, though in a crystal with a gap a charged one may cost less.", "The remaining notes are on the crystal's structure and ground state.", "The gap in r²SCAN is typically 20 to 30% too narrow, by our tests."], "caution": "Some of these results are doubtful; see the notes after them.", "structure": {"origin_choice": 2, "cell": {"a": 6.624, "c": 5.989}, "sites": [["Zr", "4a", 0, 0.75, 0.125], ["Si", "4b", 0, 0.25, 0.375], ["O", "16h", 0, 0.066, 0.1959]], "relaxed_in": "r²SCAN", "starting_structure": "a measured one from the Crystallography Open Database"}, "values": {"formation_energy_with_its_atom_put_in_its_element_eV": 13.54, "element_as": "Si (space group Fd-3m)", "change_of_net_moment_muB": 0.0}, "ground_state": {"method": "r²SCAN", "program": "dft", "energy_above_hull_meV_per_atom": 0, "magnetic_order": "none"}, "notes_on_the_results": {"notes": ["With no atom moved, it would take 18.34 eV in a run without spin, and perhaps far less with spin.", "Relaxing moves the nearest atoms: 4 O by between 0.75 Å inwards and 0.17 Å outwards. That counts only the distance from the site, and the whole move is up to 1.58 Å. The distances that shorten by 0.4 Å or more, to under 3.6 Å, are 1 O–O from 2.75 to 1.40 Å, 1 O–O from 2.44 to 1.49 Å, 1 O–Zr from 4.37 to 3.11 Å, 1 O–Zr from 4.25 to 3.31 Å, 1 O–Si from 3.55 to 2.75 Å, 1 O–O from 3.37 to 2.75 Å and 2 more, which may include new bonds.", "The crystal's gap in r²SCAN is 5.24 eV, and the vacancy leaves 2.0 electrons in it, about 0.4 eV above the valence band, and 2.0 electrons in it, about 1.2 eV above the valence band, and 2.0 empty states in it, about 4.0 eV above the valence band, and 2.0 empty states in it, about 4.9 eV above the valence band. Further empty levels lie down to about 0.2 eV under the conduction band, and further filled levels lie up to about 0.2 eV above the valence band.", "A learned potential (PET-OMat) gave DFT its first guess. It also pushed the atoms around this vacancy to look for other minima, and the lowest that it reached in that way led DFT to the form that counts. Such a search can miss a still lower one. Four further starting structures for DFT had a new bond or two between the vacancy's anions. Those gave no clearly lower form. Also relaxed: the same site from a starting structure with bonded anions, 0.15 eV higher (its largest move is O's 0.80 Å and its shortest new contact is O–O at 1.20 Å); the same site from a starting structure with bonded anions, 0.74 eV higher (its largest move is O's 0.56 Å, its shortest new contact is O–O at 1.31 Å and its highest filled level lies about 0.7 eV above the valence band); the same site from a starting structure with bonded anions, 1.45 eV higher (its largest move is O's 0.49 Å, its shortest new contact is O–O at 1.47 Å and its highest filled level lies about 1.9 eV above the valence band); the same site from the undistorted crystal, 2.09 eV higher; the same site from a starting structure with bonded anions, 2.90 eV higher."]}, "run_times": {"this_property": ["The learned potential PET-OMat, relaxations of a supercell with a vacancy (95 atoms, 1 defect position): 2.1 min on 16 vCPUs (AMD EPYC).", "r²SCAN relaxation in a fixed cell, 11 runs (2×2×2 k-mesh): from 30 s (95 atoms, 7 steps) to 94 s (95 atoms, spin-polarised, 9 steps) on 16 vCPUs (AMD EPYC), summing to 11 min.", "r²SCAN single point, 16 runs (95 atoms): from 28 s (2×2×2 k-mesh, spin-polarised) to 1.8 min (3×3×3 k-mesh, spin-polarised) on 16 vCPUs (AMD EPYC), summing to 14 min.", "r²SCAN single point, 3 runs: from 5 s (12 atoms, 4×4×4 k-mesh) to 40 s (95 atoms, 2×2×2 k-mesh) on 4 vCPUs (AMD EPYC), summing to 53 s.", "r²SCAN single point, 2 runs (95 atoms, 2×2×2 k-mesh, spin-polarised): 19 to 22 min each on 32 vCPUs (Intel Xeon).", "Together these used 29 vCPU-hours.", "Its runs, timed or not, include those on the perfect crystal, but not any shared ones behind its element's energy."]}}